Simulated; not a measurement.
{"formula": "Yb3SbIBr2", "space_group": "P4/mmm", "property": "orbital make-up of the electronic states", "method": {"name": "r²SCAN+rVV10, with Löwdin's projections of the states", "program": "our DFT code", "known_error": "In our tests on 61 crystals, our DFT code and VASP agreed within 0.05 eV on a centre and 1 point on a share nine times in ten, but another choice of orbitals often changes a share by 10 to 60% of itself, and typically moves a centre by 0.1 eV, or by 0.3 for an early metal's d and 0.7 for a metal's p."}, "notes": ["Our DFT code projects the states on free atoms' orbitals, made orthogonal by Löwdin's method, and our own script averages over energy, so counts and shares are approximate.", "A shell's centre is the mean energy of the middle 80% of its filled states, over all its element's atoms, and its marks are the means around their 10% and 90% points. Its count includes its share of the bonds, so a formally empty shell has one too.", "Energies are from the Fermi level, and states are counted down to −12 eV, or −17 for Yb 5d, Sb 5s, Sb 5p, I 5p and Br 4p. A shell may have gaps between its marks, so its centre is a mean and needn't be a level. Weight in a distant band can pull a mark far out, and the centre too.", "Densities of states are of both spins, and are converged to about 5%, except beside narrow peaks and in dips. Those at the Fermi level are averaged over about 0.1 eV, so beside a steep edge they take in its tail.", "Most metals' empty p shells aren't projected on, so their neighbours' counts and shares take in part of that weight.", "The d shell of Yb is wide enough to take in part of the neighbours' states, so its weight in the filled states and at the Fermi level can be too high.", "The remaining notes are on the crystal's structure and ground state.", "r²SCAN binds trivalent Yb too weakly, by about 0.6 eV for each Yb atom beyond its usual error, and divalent YbCl₂ by 0.4, in our tests against measurement."], "caution": "Some of these results are doubtful; see the notes after them.", "structure": {"cell": {"a": 6.124, "c": 5.974}, "sites": [["Yb", "1a", 0, 0, 0], ["Yb", "2e", 0, 0.5, 0.5], ["Sb", "1b", 0, 0, 0.5], ["I", "1d", 0.5, 0.5, 0.5], ["Br", "2f", 0, 0.5, 0]], "relaxed_in": "r²SCAN+rVV10", "starting_structure": "a calculated one from the Open Quantum Materials Database"}, "values": {"filled_shells": {"Yb 5d": {"electrons_per_atom": 1.4, "centre_eV": null, "lower_mark_eV": null, "upper_mark_eV": -1.5}, "Yb 4f": {"electrons_per_atom": 13.9, "centre_eV": -0.26, "lower_mark_eV": -0.3, "upper_mark_eV": -0.2}, "Sb 5s": {"electrons_per_atom": 1.3, "centre_eV": -9.76, "lower_mark_eV": -10.0, "upper_mark_eV": -8.7}, "Sb 5p": {"electrons_per_atom": 3.9, "centre_eV": -2.7, "lower_mark_eV": -3.7, "upper_mark_eV": -2.2}, "I 5p": {"electrons_per_atom": 5.1, "centre_eV": -5.17, "lower_mark_eV": -6.2, "upper_mark_eV": -4.1}, "Br 4p": {"electrons_per_atom": 5.3, "centre_eV": -5.6, "lower_mark_eV": -6.3, "upper_mark_eV": -4.5}}, "states_at_the_fermi_level_per_eV_per_atom": 0.1, "mean_states_per_eV_per_atom_in_ranges_from_the_fermi_level": {"−1.5 to 0 eV": 4.0, "−0.3 to 0 eV": null, "0 to 0.3 eV": null, "0 to 1.5 eV": 0.22}, "shares_at_the_fermi_level_percent": {"Yb 4f": 91, "Yb 5d": 5, "Sb 5p": 2, "Br 4p": 1}, "states_at_the_fermi_level_per_eV_per_atom_of_its_element": {"Yb 5d": 0.013, "Yb 4f": 0.22, "Sb 5s": 0.0, "Sb 5p": 0.014, "I 5p": 0.002, "Br 4p": 0.002}}, "ground_state": {"method": "r²SCAN+rVV10", "program": "our DFT code", "energy_above_hull_meV_per_atom": 27, "magnetic_order": "none"}, "notes_on_the_results": {"notes": ["Part of Yb 5d lies far down, among the s bands, which pull its lower mark down to −10.9 eV, and can pull its centre too, which comes out at −4.85 eV, so neither is given as a value.", "No value is given for the mean density of states from −0.3 to 0 eV or from 0 to 0.3 eV, since the k-mesh may be too coarse for them.", "Averaged over about 0.1 eV, the curve that gives the ranges' means has 0.324 at its own Fermi level, so the figures at the Fermi level depend much on how the states are smeared and sampled.", "Within 1.5 eV of the Fermi level the density of states, per eV and atom and averaged over about 0.1 eV, is highest (27.97) at −0.25 eV. It stays above half of that from −0.38 to −0.18 eV. Unaveraged, it is under 0.002, as in a gap or a very light band, from about −1.77 to −0.37 eV.", "These states are calculated without spin–orbit coupling, which would split Br 4p, I 5p, Sb 5p and Yb 4f.", "The remaining notes are on the crystal's structure and ground state.", "r²SCAN puts ytterbium's filled 4f states too high, which often closes a gap. In that functional the crystal's electrons nearly fill whole bands, so the real one may well be a semiconductor."]}, "run_times": {"this_property": ["Our DFT code, r²SCAN+rVV10 single point with density of states (7 atoms, 6×6×6 k-mesh, 11×11×11 k-mesh for the density of states): 20 s on 16 vCPUs (Intel Xeon)."]}}